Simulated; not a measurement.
{"formula": "Ti3FeRh2", "space_group": "Cmmm", "property": "optical response and colour of a metal", "method": {"name": "r²SCAN", "program": "dft", "known_error": "In our tests on 21 metals, its reflectance near 633 nm missed the measured one by 4 percentage points in the median, but by 19 to 28 in copper, TiN and AuAl₂, and in an earlier test by 38 in VN."}, "notes": ["The spectrum is that of independent particles, without local fields or spin–orbit coupling. The free electrons' damping isn't calculated, but taken as 0.1 eV. The transitions between bands are smeared by 0.1 eV, and their lifetimes, which would smooth peaks and dips, are left out.", "A reflectance is a flat surface's at normal incidence, and the colour is that of its mirror reflection in daylight. They and ε are means over polarisations. The film is free-standing and has that mean ε, and the sunlight is AM1.5G. The sphere is far smaller than the wavelength, and a value for a range is a mean over photon energy. The dip is the lowest clear local minimum from 390 to 750 nm, and its place is only rough.", "These are the figures of the magnetic order that is given, and can change much with that order. The plasma energy and colour can be far off if the moments are false.", "The lowest plasmon is taken as the first energy at which ε₁ rises through zero with an ε₂ under 2, or under 5 if that zero is sharp. The strongest peak of energy loss can lie far higher. Over 8 eV ε₁ often grazes zero, so the plasmon can be many eV wide, and another zero could have counted. Its energy hasn't been tested against measurement.", "The remaining notes are on the crystal's structure and ground state.", "r²SCAN puts the magnetic metals Cr, Fe and Co too low in energy beside many of their compounds, so one that has been made can seem unstable, most of all where that element is among its competing phases.", "r²SCAN can give a metal moments that are too large, or that the real one lacks, and can choose the wrong order."], "structure": {"cell": {"a": 4.333, "b": 12.981, "c": 3.054}, "sites": [["Ti", "2a", 0, 0, 0], ["Ti", "4i", 0, 0.3408, 0], ["Fe", "2c", 0.5, 0, 0.5], ["Rh", "4j", 0, 0.1687, 0.5]], "relaxed_in": "r²SCAN", "starting_structure": "a calculated one, made by putting other elements into a structure from the Materials Project or the Crystallography Open Database and relaxing it with the learned potential PET-OMat"}, "values": {"unscreened_plasma_energy_of_free_electrons_eV": 4.45, "least_unscreened_plasma_energy_over_polarisations_eV": 3.88, "polarisation_of_plasmon_and_onset": "along c", "lowest_plasmon_eV": 12.31, "interband_onset_eV": null, "reflectance_percent": {"450 nm": 47, "550 nm": 52, "633 nm": 55, "650 nm": 55}, "permittivity_at_633_nm": {"ε1": 2.7, "ε2": 24}, "dip_in_reflectance": {"wavelength_nm": 470, "reflectance_percent": 47}, "interband_ε2": {"0.5 eV": 62, "0.75 eV": 41, "1 eV": 29, "1.25 eV": 24, "1.5 eV": 25, "2 eV": 23, "3 eV": 18, "5 eV": 12}, "colour_CIELAB": {"L*": 77, "a*": 2, "b*": 5, "C*": 5}, "sunlight_absorbed_by_an_opaque_piece_percent": 43, "daylight_through_a_10_nm_film_percent": 22, "width_of_hyperbolic_range_eV": 0.0, "absorption_of_a_small_sphere_in_water_um2_per_um3": {"400 to 700 nm": 12, "700 to 1350 nm": 5.3}, "mean_interband_ε2_from_800_to_2500_nm": 34}, "ground_state": {"method": "r²SCAN", "program": "dft", "energy_above_hull_meV_per_atom": 17, "magnetic_order": "ferromagnetic"}, "notes_on_the_results": {"notes": ["The free electrons' plasma energy is 4.45 eV (4.6 along a, 3.9 along b and 4.8 along c). The plasmon is given for light polarised along c, where the crystal conducts best. That polarisation's ε₁ first rises through zero at 1.32 eV, but with an ε₂ of 24 that is too damped to count as a plasmon. The lowest zero that is sharp, or has little loss, is the plasmon at 12.31 eV.", "Up to 8 eV, the mean ε₂ of the transitions between bands has a local peak of 23 at 3.6 eV. For light polarised along c, the ε₂ of the transitions between bands is already over 1 at 0.3 eV, the lowest energy that is looked at, so no onset is given. A clear window, in which it stays under 1 just above the plasmon, is looked for only where the plasmon lies under 5 eV.", "The absorption of a small sphere of it in water has no strong, clear peak between 0.5 and 5 eV, but rises to 41 μm² per μm³ by 5 eV. The sphere's plasmon needs ε₁ near −3.5 and a small ε₂.", "From 3.72 eV to 3.84 eV, ε₁ is negative for one polarisation and positive for another, and that is the widest of several such stretches. But to count as hyperbolic it has to be larger in size than ε₂ in both, and no such range is 0.05 eV wide. Within that stretch it comes nearest at 3.80 eV, where ε is −0.54 + 23i along a, 0.74 + 23i along b and −0.55 + 22i along c."]}, "run_times": {"this_property": ["r²SCAN single point with independent-particle optics (6 atoms, 1,024 k-points, 256-point k-mesh for the optics, 104 bands, k·p interpolation between the k-points, spin-polarised): 2.2 min on 4 vCPUs (AMD EPYC)."]}}